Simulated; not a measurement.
{"formula": "Ca4Si2O7F2", "space_group": "P2_1/c", "property": "point defect", "of": {"defect": "Mn on Ca's site", "site": ["Ca", "4e", 0.0296, 0.0847, 0.3159]}, "method": {"name": "r²SCAN supercell at one k-point, searched from several starting structures in PBEsol, corrected for its size, and set against HSE06's band edges", "program": "VASP 6.6.1, with our DFT code for the band edges and the permittivity, and pydefect 0.10.1 for the correction", "known_error": "Twenty-nine levels of Ti to Cu, nearly all in tetrahedral semiconductors, were 0.2 eV from measured ones on average, but both in gaps of over 3.5 eV were 0.8 too high; formation energies were 0.5 eV off for Schottky and Frenkel pairs, nearly all in halides, and a like calculation of neutral oxygen vacancies was 0.8 eV off."}, "notes": ["The remaining notes are on the crystal's structure and ground state.", "The gap in r²SCAN is typically 20 to 30% too narrow, by our tests."], "caution": "Some of these results are doubtful; see the notes after them.", "values": {"host_band_gap_eV": 6.45, "stable_charges": [2, 1, 0], "transition_levels": [{"charges": "+2/+1", "above_valence_band_eV": 1.11, "below_conduction_band_eV": 5.34}, {"charges": "+1/0", "above_valence_band_eV": 2.42, "below_conduction_band_eV": 4.03}], "formation_energy_with_fermi_level_at_valence_band_top_eV": {"+2": -3.16, "+1": -2.05, "0": 0.37, "-1": 7.01, "-2": 13.73}, "formation_energy_with_fermi_level_in_mid_gap_eV": 0.37, "growth_for_these_energies": {"favours_the_defect": "most", "chemical_potentials_from_elements_at_0_K_eV": {"Mn": -0.82, "Ca": -4.1}, "in_equilibrium_with": ["solid CaF₂ from the Materials Project", "solid CaSiO₃ from the Materials Project", "solid CaMnSiO₄ from the Materials Project"]}, "unpaired_electrons": {"+2": 3, "+1": 4, "0": 5}, "capture_of_a_carrier": {"charge_before": 1, "captures": "electron", "zero_phonon_line_eV": 4.03, "relaxation_energy_eV": 2.22, "mean_phonon_energy_meV": 67, "huang_rhys_factor": null, "classical_barrier_to_nonradiative_capture_eV": 0.37, "emission_peak_if_radiative_eV": 1.82, "emission_width_at_300_K_eV": 0.98}}, "structure": {"cell": {"a": 7.524, "b": 10.527, "c": 10.88, "beta": 109.5}, "sites": [["Ca", "4e", 0.0296, 0.0847, 0.3159], ["Ca", "4e", 0.1639, 0.6326, 0.586], ["Ca", "4e", 0.3298, 0.1351, 0.9239], ["Ca", "4e", 0.4703, 0.5964, 0.2007], ["Si", "4e", 0.227, 0.194, 0.6326], ["Si", "4e", 0.3477, 0.6918, 0.8778], ["O", "4e", 0.0887, 0.2358, 0.4904], ["O", "4e", 0.2184, 0.0467, 0.67], ["O", "4e", 0.2291, 0.2187, 0.2559], ["O", "4e", 0.2209, 0.7195, 0.2599], ["O", "4e", 0.3024, 0.5447, 0.8374], ["O", "4e", 0.3612, 0.7324, 0.0242], ["O", "4e", 0.4363, 0.2292, 0.6209], ["F", "4e", 0.0748, -0.0005, 0.8968], ["F", "4e", 0.4274, 0.505, 0.6003]], "relaxed_in": "r²SCAN", "starting_structure": "a measured one from the Crystallography Open Database"}, "ground_state": {"method": "r²SCAN", "program": "our DFT code", "energy_above_hull_meV_per_atom": 0, "magnetic_order": "none"}, "notes_on_the_results": {"notes": ["Charges from +3 to −3 were calculated, in a supercell of 120 atoms whose images lie 11.0 Å apart. There, at one mean-value k-point, away from Γ, VASP relaxed 45 defect structures with PBEsol, and then, with r²SCAN, the best at each charge that the defect held. A relaxation stops, often at its first step in the second functional, once it is predicted to gain under 4 meV more in the first or 8 meV in the second, and that gain is counted. One that runs out of steps may have up to 50 meV left. The size correction (after Kumagai and Oba) uses a static permittivity of 7.8 to 9.0 by axis. Of the two sites on which it settled, it is on the one that is lowest at a charge of +3, by 2.05 eV in PBEsol. Its other charges were started only there, and on another site its levels may differ. Of the four sites that Ca has, only three were calculated.", "Aligned by the mean electrostatic potential, HSE06's valence-band top lies 0.79 eV below r²SCAN's, and its conduction-band bottom 0.30 eV above r²SCAN's, whose gap is 5.36 eV with the supercell's settings. Unless it is said below, a deep level stays put while those edges move, so its depth changes by that edge's shift.", "No negative state was found to be stable in the gap (though the crossing (0/−1) lies only 0.19 eV inside the conduction band).", "At a charge of +2, with three unpaired electrons and 94% of the atoms' spin on one Mn, it has 5 O at 1.89 to 1.97 Å and 1 F at 2.00 Å, where Ca had 5 O at 2.28 to 2.41 Å and 1 F at 2.36 Å, and 2 O atoms have moved 0.8 to 1.0 Å towards the defect's site. At a charge of +1, with four unpaired electrons and 97% of the atoms' spin on one Mn, it has 5 O at 1.95 to 2.53 Å and 1 F at 2.26 Å, where Ca had 5 O at 2.28 to 2.41 Å and 1 F at 2.36 Å, and 2 O atoms have moved 0.8 Å towards the defect's site. At a charge of 0, with five unpaired electrons and 97% of the atoms' spin on one Mn, it has 5 O at 2.14 to 2.34 Å and 1 F at 2.32 Å, where Ca had 5 O at 2.28 to 2.41 Å and 1 F at 2.36 Å.", "At a charge of +1 the defect can capture an electron from the conduction-band bottom, which frees 4.03 eV. The atoms then move, by 6.4 amu^½ Å in mass-weighted distance, and give 2.22 eV to phonons, so the emission peaks at 1.82 eV. Of that relaxation, 0.42 eV is the correction for the cell's size, mostly for the ions' polarisation beyond it. The motion and its forces are only those within the cell. By the forces that set off that motion, the phonons' mean energy is 67 meV, and so the Huang–Rhys factor is 33. That makes the band 0.91 eV wide at half its height in the cold, and 0.98 eV at 300 K. The two states' parabolas cross 0.37 eV up, which is the classical barrier to capture without light. Any error in HSE06's gap passes into these energies. Stiff modes rule the phonons' mean energy, and far softer ones the atoms' motion, so that Huang–Rhys factor can't be trusted. This isn't the light of a transition within Mn's own d or f shells, which wasn't calculated. In our tests in GaN, this method's emission peaks were 0.15 to 0.9 eV too low.", "At a charge of +3 at least one starting structure didn't settle, or rearranged the whole cell, and is left out. It didn't settle on every site, so a lower one may have been missed. Where Mn has a partly filled d or f shell, its levels are less sure, since r²SCAN misplaces such a shell.", "With the Fermi level at the valence-band top, the formation energy is −0.94 eV at a charge of +3 and 21.02 eV at −3. By these runs those charges are never stable, and in a larger cell the defect may not keep them.", "F₂ and O₂ are taken as no richer than at 1000 K and 1 bar, and all else is at 0 K. Elemental Mn is taken as antiferromagnetic, body-centred cubic δ-Mn. That came out below α-Mn, the real form at room temperature, in the collinear magnetic orders that we calculated. With the Fermi level less than 2.05 eV above the valence-band top its energy is below zero, so it would form until it had pushed the Fermi level back.", "By this method, the last hole at a charge of +2 is bound hardly more deeply, if at all, than one that traps itself in the perfect crystal, which gains 1.17 eV with its self-interaction avoided. So it may belong or pass to the host, and that charge may not be stable. Only the nearest neighbours are listed, so longer bonds may be left out. HSE06 often makes so wide a gap too narrow, by a few tenths of an eV or, in the widest, by over 2 eV, so levels may lie further from one edge or both than is given, and one just inside the true gap may be missed. The edges' error also passes into the formation energies of charged states, and of those with a shallow or localised carrier."]}, "run_times": {"this_property": ["Our DFT code, r²SCAN single point (60 atoms, 20 k-points): 13 s on 16 vCPUs (AMD EPYC).", "Our DFT code, HSE06 single point with band energies (60 atoms, 6 k-points, bands at 1 k-point): 3.2 min on 32 vCPUs (AMD EPYC).", "Our DFT code, r²SCAN single point with band energies (60 atoms, 24 k-points, bands at 4 k-points): 23 s on 16 vCPUs (AMD EPYC).", "Our DFT code, r²SCAN DFPT Γ-point phonons, permittivity and Born charges with their ground state (60 atoms, 20 k-points, further k-points of its own for the field's response): 6.3 min on 16 vCPUs (AMD EPYC).", "pydefect, finite-size charge corrections, 48 runs: 2 to 4 s each on 4 vCPUs, summing to 2.3 min.", "Its runs, timed or not, include those on the perfect crystal, and any on an element, but not those behind its hull of competing phases."]}}